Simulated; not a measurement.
{"formula": "CsH2PO4", "space_group": "P2_1/m", "property": "the elastic constants, and the bulk, shear and Young's moduli, in a hybrid", "method": {"name": "small strains in a hybrid, starting from the crystal as relaxed in PBE0", "program": "dft", "run_in": "PBE0", "as_run": ["The DFT code strained the relaxed crystal in PBE0. Its stresses are corrected for a coarse k-mesh by runs of r²SCAN."], "by_quantity": ["bulk modulus: PBE0, Hill's mean"], "in_general": "The crystal is strained slightly along each independent direction, in the hybrid that relaxed it and its own magnetic order. Each cell's atoms are relaxed on a coarse k-mesh, and r²SCAN's change of stress on a fine one corrects for that, except in a magnetic or correlated insulator, or where a strain nearly closes r²SCAN's gap. The moduli are Hill's means at 0 K. The DFT code relaxes the crystal and each strained cell's atoms, and gives the stresses. Our own scripts combine them and fit the constants.", "caveats": ["In the real crystal, the H of each of the shortest hydrogen bonds lies in one of two places at random. Here it lies midway between them."]}, "notes": ["The DFT code strained the relaxed crystal in PBE0. Its stresses are corrected for a coarse k-mesh by runs of r²SCAN."], "caution": "Some of these results are doubtful; see the notes after them.", "values": {"bulk_modulus_in_GPa": 22, "shear_modulus_in_GPa": 9, "Young's_modulus_in_GPa": 24}, "structure": {"cell": {"a": 4.933, "b": 6.401, "c": 8.052, "beta": 109.19}, "sites": [["Cs", "2e", 0.4539, 0.25, 0.7325], ["H", "2a", 0, 0, 0], ["H", "2e", 0.6834, 0.25, 0.344], ["P", "2e", 0.0358, 0.25, 0.2297], ["O", "2e", 0.3549, 0.25, 0.3187], ["O", "2e", 0.8975, 0.25, 0.3809], ["O", "4f", 0.0772, 0.5522, 0.8805]], "relaxed_in": "PBE0", "starting_structure": "a calculated one from the Materials Project"}, "notes_on_the_results": {"notes": ["Elastic constants in GPa (atoms relaxed under strains of about 1%, x along a and y in the plane of a and b): C₁₁ = 81.1, C₁₂ = 8.7, C₁₃ = 9.8, C₂₂ = 29.8, C₂₃ = 15.6, C₃₃ = 30.5, C₄₄ = 10.0, C₅₅ = 5.5, C₆₆ = 5.5, C₁₅ = 2.7, C₂₅ = 0.1, C₃₅ = 2.6, C₄₆ = −2.9.", "A polycrystal, by Hill's mean: bulk modulus 21.8 GPa, shear modulus 9.2 GPa, Young's modulus 24.2 GPa, Poisson's ratio 0.31. The crystal is so anisotropic that the mean is only a rough guide, since Reuss's and Voigt's bounds put the shear modulus between 7.1 and 11.4 GPa.", "Held at the hybrid's lattice and not its own, and with its atoms relaxed, r²SCAN gives a bulk modulus of 20.6 GPa and a shear modulus of 9.6 GPa."]}, "run_times": {"this_calculation": ["r²SCAN relaxation in a fixed cell for the elastic constants, 9 runs (16 atoms, 72 k-points): from 8 s (6 steps) to 27 s (7 steps) on 16 vCPUs, summing to 2.3 min.", "PBE0 relaxation in a fixed cell for the elastic constants, 8 runs (16 atoms, 16 k-points): from 13 s (3 steps) to 32 s (7 steps) on 16 vCPUs, summing to 2.7 min.", "r²SCAN single point for the elastic constants, 16 runs (16 atoms): from 4 s (16 k-points) to 10 s (72 k-points) on 4 vCPUs (AMD EPYC), summing to 1.8 min.", "Together these used 86 vCPU-minutes."]}}